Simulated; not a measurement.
{"formula": "KBiGeS3", "space_group": "P2_1/m", "property": "effective masses", "method": {"name": "r²SCAN+rVV10 without spin–orbit coupling or phonons, as the bare bands' conductivity masses, averaged over each edge's carriers at 300 K", "program": "The DFT code and BoltzTraP2 26.3.1", "known_error": "Without spin–orbit coupling, masses in compounds of Tl, Pb, Bi, Po or At can be far off, and in our tests on two lead chalcogenides were about four times the measured ones or more."}, "notes": ["A carrier's mass is the harmonic mean over directions.", "The distance to the next band is the least at one k-point, among the states within 0.1 eV of the edge.", "Spin–orbit coupling on its heavy atoms can change the masses markedly.", "Coordinates of k are in the reciprocal axes of the conventional cell.", "The remaining notes are on the crystal's structure and ground state.", "Without spin–orbit coupling, the gap in r²SCAN+rVV10 of a compound of Pb, Bi or Po can be far wider than the real one, as it is in PbTe and Bi₂Te₃.", "With spin–orbit coupling a gap in r²SCAN+rVV10 is usually too narrow, so it needn't be nearer the real one than the gap without."], "structure": {"cell": {"a": 8.134, "b": 3.887, "c": 10.83, "beta": 107.2}, "sites": [["K", "2e", 0.251, 0.25, 0.2953], ["Bi", "2e", 0.6443, 0.25, 0.154], ["Ge", "2e", 0.1262, 0.25, 0.5598], ["S", "2e", 0.0856, 0.25, 0.7609], ["S", "2e", 0.6063, 0.25, 0.8855], ["S", "2e", 0.6677, 0.25, 0.4175]], "relaxed_in": "r²SCAN+rVV10", "starting_structure": "a calculated one from the Alexandria database"}, "values": {"electron_mass_mₑ": 0.43, "electron_masses_by_direction_mₑ": {"along b": 0.18, "at 15° from [101]": 1.1, "at 2° from [10−1]": 2.2}, "electron_density_of_states_mass_mₑ": 1.0, "effective_density_of_conduction_states_at_300_K_per_cm3": 2.5e+19, "conduction_bottom_at": "near k = (0.06, 0, −0.25)", "distance_to_the_next_conduction_band_eV": 0.24, "hole_mass_mₑ": 0.91, "hole_masses_by_direction_mₑ": {"along b": 0.34, "along [101]": 3.4, "at 16° from [10−1]": 20}, "hole_density_of_states_mass_mₑ": 3.1, "effective_density_of_valence_states_at_300_K_per_cm3": 1.4e+20, "valence_top_at": "near k = (0.48, 0.14, −0.02)", "distance_to_the_next_valence_band_eV": 0.57}, "ground_state": {"method": "r²SCAN+rVV10", "program": "dft", "energy_above_hull_meV_per_atom": 71, "magnetic_order": "none"}, "run_times": {"this_property": ["r²SCAN+rVV10 single point with band energies, 6 runs (12 atoms, 30 k-points): from 4 s (bands at 50 k-points) to 19 s (bands at 250 k-points) on 16 vCPUs, summing to 84 s.", "r²SCAN+rVV10 single point with band energies (12 atoms, 30 k-points, bands at 2 k-points): 10 s on 4 vCPUs (Intel Xeon).", "BoltzTraP2, band interpolation and Boltzmann transport (12 atoms, 3 bands, 766 irreducible k-points): 16 s on 4 vCPUs (AMD EPYC).", "Together these used 24 vCPU-minutes."]}}